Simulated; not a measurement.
{"formula": "Sr4HfZr3O12", "space_group": "P-1", "property": "band gap under pressure", "method": {"name": "r²SCAN, from cells of slightly less and more volume with the shape and atoms relaxed, at 0 K", "program": "dft", "known_error": "In our tests of r²SCAN on nine mostly stiff crystals without moments, the gap's dE/d ln V was on average 1.0 eV from the measured one and its dE/dP 7 meV per GPa, though a soft crystal's error per GPa can be many times that."}, "notes": ["The slopes leave out spin–orbit coupling, which can change them.", "The remaining notes are on the crystal's structure and ground state.", "The gap in r²SCAN is typically 20 to 30% too narrow, by our tests."], "caution": "Some of these results are doubtful; see the notes after them.", "structure": {"cell": {"a": 5.787, "b": 5.829, "c": 8.198, "alpha": 89.99, "beta": 89.99, "gamma": 90}, "sites": [["Sr", "2i", 0.0065, 0.5296, 0.7507], ["Sr", "2i", 0.4936, 0.0294, 0.7507], ["Hf", "1a", 0, 0, 0], ["Zr", "1b", 0, 0, 0.5], ["Zr", "1e", 0.5, 0.5, 0], ["Zr", "1h", 0.5, 0.5, 0.5], ["O", "2i", 0.0727, 0.0174, 0.2489], ["O", "2i", 0.2135, 0.2862, 0.5385], ["O", "2i", 0.2158, 0.2821, 0.9617], ["O", "2i", 0.2821, 0.784, 0.9615], ["O", "2i", 0.2864, 0.7863, 0.5389], ["O", "2i", 0.4265, 0.5181, 0.2498]], "relaxed_in": "r²SCAN", "starting_structure": "a guess, made by putting other elements into another crystal's structure, and relaxing or resizing it with learned potentials"}, "values": {"gap_slope_with_pressure_meV_per_GPa": null, "gap_slope_with_log_volume_eV": null, "least_direct_gap_slope_with_log_volume_eV": null, "hydrostatic_bulk_modulus_GPa": 162}, "ground_state": {"method": "r²SCAN", "program": "dft", "energy_above_hull_meV_per_atom": 0, "band_gap_eV": 4.37, "band_gap_with_spin_orbit_eV": 4.35, "magnetic_order": "none"}, "notes_on_the_results": {"notes": ["With 2% less and more volume (steps of 0.02 in ln V), and the shape and atoms relaxed, the pressure changes by +3.37 and −3.10 GPa, which is a bulk modulus of 162 GPa. Each 1% of volume changes a by 0.32%, b by 0.34% and c by 0.34%, and the angles too.", "The r²SCAN gap changes by +57 meV when squeezed and by −67 meV when stretched. Those make no single slope, as the top of the valence bands moves to another k-point when stretched. The squeezed side alone gives a dE/d ln V of −2.85 eV and the stretched side −3.35, and neither counts as a result.", "The least direct gap is given no slope, since the cell folds the bands of a smaller one."]}, "run_times": {"this_property": ["r²SCAN relaxation in a fixed cell, 9 runs (20 atoms, 150 k-points): from 23 s (2 steps) to 38 s (4 steps) on 16 vCPUs (AMD EPYC), summing to 4.7 min.", "r²SCAN single point with band energies, 3 runs (20 atoms, 36 k-points, bands at 38 k-points): 9 to 10 s each on 16 vCPUs (AMD EPYC), summing to 28 s.", "Together these used 83 vCPU-minutes."]}}